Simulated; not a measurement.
{"formula": "LaFeO3", "space_group": "Pnma", "property": "surface energy and band edges", "of": {"face": "(1 0 0)", "termination": "2 O, with La at 1.02 Å beneath it as cut"}, "method": {"name": "r²SCAN+U (U = 2.5 eV on Fe) on a slab, with HSE06 for the band edges that are marked so", "program": "dft", "known_error": "Magnets with a gap are untested, and on ten faces of other crystals ionisation energies were on average 0.8 eV too low in r²SCAN and 0.4 eV off in HSE06, and up to 1.7 and 1.1 too low. No slab in those tests had a U."}, "notes": ["The slab was started in the crystal's magnetic order, and no other was tried at the face.", "The band edges are the crystal's own, and leave out the face's states in the gap.", "The moments are sizes, for each element's outermost atoms, however deep those lie. Each is within a sphere whose radius is about 0.4 of its atom's shortest bond, so a change in that bond at the face changes the value by that alone.", "The cut breaks 18.3 La–O (2.56 to 3.10 Å) and 9.1 Fe–O (2.02 Å) bonds per nm², for the two new faces together.", "With a U, the d or f electrons at a face may have several states, and no other was sought.", "The slab is bare and stoichiometric. A learned potential (PET-OMat) chose its cut and starting positions, from which r²SCAN+U relaxed it, with its middle held. A reconstruction may have been missed.", "The remaining notes are on the crystal's structure and ground state.", "In our tests on oxides, the gap in r²SCAN with a U missed measured ones by 0.5 eV on average, and was about as often too wide as too narrow.", "r²SCAN+U can choose the wrong magnetic order, or give one to a crystal that really has none."], "values": {"surface_energy_J_per_m2": 1.22, "ionisation_energy_eV": 5.88, "electron_affinity_eV": 3.19, "ionisation_energy_hse06_eV": 6.5, "electron_affinity_hse06_eV": 2.85, "gap_at_face_eV": 2.55, "filled_surface_states_above_valence_top_eV": 0.14, "tensile_surface_stress_averaged_over_directions_N_per_m": 1.3, "outer_atoms_move_out_from_slab_middle_A": {"O": -0.28}, "moment_within_spheres_of_topmost_atoms_μB": {"Fe": 3.77}, "their_moment_within_spheres_in_the_crystal_μB": {"Fe": 3.93}}, "structure": {"cell": {"a": 5.588, "b": 7.869, "c": 5.557}, "sites": [["La", "4c", 0.0328, 0.25, 0.4928], ["Fe", "4a", 0, 0, 0], ["O", "4c", 0.4838, 0.25, 0.5769], ["O", "8d", 0.2154, 0.541, 0.716]], "relaxed_in": "r²SCAN+U (U = 2.5 eV on Fe)", "starting_structure": "a measured one from the Crystallography Open Database", "slab": {"atoms": 60, "thickness_A": 16.8, "surface_cell": {"a": 5.56, "b": 7.87, "gamma": 90.0}}}, "ground_state": {"method": "r²SCAN+U", "program": "dft", "energy_above_hull_meV_per_atom": 0, "magnetic_order": "antiferromagnetic"}, "run_times": {"this_property": ["The learned potential PET-OMat, first guess at the structure, which DFT may not use (20 atoms): 11 s on 4 vCPUs (AMD EPYC).", "The learned potential PET-OMat, screening and relaxations of candidate slabs, 4 runs (at most 96 atoms): from 62 s (1 face) to 5.3 min (12 faces) on 16 vCPUs, summing to 9.9 min.", "r²SCAN+U relaxation in a fixed cell, 6 runs (spin-polarised, cell with vacuum): from 60 s (40 atoms, 9 k-points, 6 steps) to 12 min (120 atoms, 8 k-points, 8 steps) on 16 vCPUs (AMD EPYC), summing to 23 min.", "r²SCAN+U single point, 17 runs (spin-polarised): from 9 s (20 atoms, 4×4×4 k-mesh) to 13 min (120 atoms, 18 k-points, cell with vacuum) on 16 vCPUs (AMD EPYC), summing to 46 min.", "r²SCAN+U single point (60 atoms, 100 k-points, spin-polarised, cell with vacuum): 24 min on 32 vCPUs (AMD EPYC).", "r²SCAN+U single point with band energies, 3 runs (spin-polarised, cell with vacuum): from 2.4 min (60 atoms, 12 k-points, bands at 22 k-points) to 20 min (120 atoms, 18 k-points, bands at 22 k-points) on 16 vCPUs (AMD EPYC), summing to 25 min.", "r²SCAN+U single point with band energies (20 atoms, 36 k-points, bands at 1 k-point, spin-polarised): 24 s on 4 vCPUs (AMD EPYC).", "HSE06 single point with band energies (20 atoms, 36 k-points, bands at 4 k-points, spin-polarised): 91 s on 16 vCPUs (AMD EPYC).", "HSE06 single point, 2 runs (40 atoms, 6 k-points, spin-polarised, cell with vacuum): 42 to 46 min each on 16 vCPUs (AMD EPYC).", "HSE06 single point (80 atoms, 6 k-points, spin-polarised, cell with vacuum): 2.2 h on 32 vCPUs (AMD EPYC).", "HSE06 single point, with its SCF unconverged (80 atoms, 6 k-points, spin-polarised, cell with vacuum): 21 min on 32 vCPUs (AMD EPYC).", "Together these used 147 vCPU-hours.", "These runs were for 4 cuts of its faces together."]}}